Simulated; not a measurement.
{"formula": "Y2Zr4In3N3", "space_group": "C2/c", "property": "electric field gradients and quadrupole couplings", "method": {"name": "r²SCAN", "program": "dft", "known_error": "In our tests on 74 crystals, 83 quadrupole couplings of various elements lay typically 10% from the measured ones, and within 25% four times in five, though small ones can be far off."}, "notes": ["The gradients are for atoms at rest. Vzz is the tensor's principal value of largest size. A coupling is the size of eQVzz/h, for the isotope's tabulated quadrupole moment Q (Stone, IAEA, INDC(NDS)-0833, 2021). A site's number counts its element's sites in the structure's order.", "Spin–orbit coupling is left out, which can move the gradients at and beside In. In our tests it moved some heavy elements' by next to nothing, and Bi's in Bi₂Se₃ by over half."], "caution": "Some of these results are doubtful; see the notes after them.", "structure": {"cell": {"a": 10.209, "b": 5.893, "c": 15.198, "beta": 102.98}, "sites": [["Y", "8f", 0.048, 0.0809, 0.9029], ["Zr", "8f", 0.1087, 0.4102, 0.077], ["Zr", "8f", 0.2276, 0.4196, 0.4229], ["In", "4e", 0, 0.5033, 0.25], ["In", "8f", 0.2073, 0.1236, 0.251], ["N", "4c", 0.25, 0.25, 0], ["N", "8f", 0.0847, 0.2539, 0.5]], "relaxed_in": "r²SCAN", "starting_structure": "a calculated one from the Open Quantum Materials Database"}, "values": {"sites": {"Y": {"Vzz_1e21_V_per_m2": 4.19, "asymmetry": 0.2}, "Zr1": {"Vzz_1e21_V_per_m2": 4.0, "asymmetry": 0.19, "isotope": "91Zr", "quadrupole_coupling_size_MHz": 17.0, "highest_NQR_line_MHz": 5.07}, "Zr2": {"Vzz_1e21_V_per_m2": 4.03, "asymmetry": 0.17, "isotope": "91Zr", "quadrupole_coupling_size_MHz": 17.2, "highest_NQR_line_MHz": 5.12}, "In1": {"Vzz_1e21_V_per_m2": -24.1, "asymmetry": 0.25, "Vzz_axis": "at 90° to its shortest bond (to In)", "isotope": "115In", "quadrupole_coupling_size_MHz": 451, "highest_NQR_line_MHz": 74.7}, "In2": {"Vzz_1e21_V_per_m2": -24.9, "asymmetry": 0.26, "Vzz_axis": "at 89° to its shortest bond (to In)", "isotope": "115In", "quadrupole_coupling_size_MHz": 464, "highest_NQR_line_MHz": 76.9}, "N1": {"Vzz_1e21_V_per_m2": 0.77, "asymmetry": 0.42, "isotope": "14N", "quadrupole_coupling_size_MHz": 0.382, "highest_NQR_line_MHz": 0.327}, "N2": {"Vzz_1e21_V_per_m2": -0.68, "asymmetry": 0.13, "isotope": "14N", "quadrupole_coupling_size_MHz": 0.335, "highest_NQR_line_MHz": 0.263}}}, "ground_state": {"method": "r²SCAN", "program": "dft", "energy_above_hull_meV_per_atom": 23, "magnetic_order": "none"}, "notes_on_the_results": {"notes": ["By Löwdin's projections, In1's p orbital along the axis of Vzz holds 1.08 electrons, and the two across it 0.67 each on average; In2's p orbital along the axis of Vzz holds 1.08 electrons, and the two across it 0.67 each on average. These counts move charge from anions to cations, so they compare only between sites with like neighbours, and to about 0.03 electron. In our tests such counts followed large changes of a gradient, but not always those of about 10%.", "At Y, Zr1, Zr2, N1 and N2, a coarser mesh of k-points may change the gradient by up to a quarter, or by 0.04 × 10²¹ V/m² where it is small."]}, "run_times": {"this_property": ["r²SCAN single point with electric field gradients, 2 runs (24 atoms): 14 s (200 k-points) and 41 s (484 k-points) on 16 vCPUs (AMD EPYC).", "r²SCAN single point (24 atoms, 200 k-points): 28 s on 16 vCPUs (AMD EPYC).", "Together these used 22 vCPU-minutes."]}}